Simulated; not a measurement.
{"formula": "YScZn4", "space_group": "F-43m", "property": "orbital make-up of the electronic states", "method": {"name": "r²SCAN, with Löwdin's projections of the states", "program": "our DFT code", "known_error": "In our tests on 61 crystals, our DFT code and VASP agreed within 0.05 eV on a centre and 1 point on a share nine times in ten, but another choice of orbitals often changes a share by 10 to 60% of itself, and typically moves a centre by 0.1 eV, or by 0.3 for an early metal's d and 0.7 for a metal's p."}, "notes": ["Our DFT code projects the states on free atoms' orbitals, made orthogonal by Löwdin's method, and our own script averages over energy, so counts and shares are approximate.", "A shell's centre is the mean energy of the middle 80% of its filled states, over all its element's atoms, and its marks are the means around their 10% and 90% points. Its count includes its share of the bonds, so a formally empty shell has one too.", "In our tests against measurement (in arXiv:1505.05245 and arXiv:2007.11150), r²SCAN put the d states of Zn and Cd 1.6 to 3.2 eV too high.", "Energies are from the Fermi level, and states are counted down to −17 eV. A shell may have gaps between its marks, so its centre is a mean and needn't be a level. Weight in a distant band can pull a mark far out, and the centre too.", "Densities of states are of both spins, and are converged to about 5%, except beside narrow peaks and in dips. Those at the Fermi level are averaged over about 0.1 eV, so beside a steep edge they take in its tail.", "The rest of the states lies in shells that aren't named, such as most elements' outer s, or in no orbital, as between the atoms. Most metals' empty p shells aren't projected on, so their neighbours' counts and shares take in part of that weight.", "The d shells of Y and Sc are wide enough to take in part of the neighbours' states, so their weight in the filled states and at the Fermi level can be too high."], "values": {"filled_shells": {"Y 4d": {"electrons_per_atom": 2.8, "centre_eV": -2.08, "lower_mark_eV": -6.2, "upper_mark_eV": -0.4}, "Sc 3d": {"electrons_per_atom": 2.1, "centre_eV": -1.4, "lower_mark_eV": -4.9, "upper_mark_eV": -0.2}, "Zn 3d": {"electrons_per_atom": 10.0, "centre_eV": -7.43, "lower_mark_eV": -7.9, "upper_mark_eV": -7.0}}, "states_at_the_fermi_level_per_eV_per_atom": 0.64, "mean_states_per_eV_per_atom_in_ranges_from_the_fermi_level": {"−1.5 to 0 eV": 0.54, "−0.3 to 0 eV": 0.45, "0 to 0.3 eV": 0.99, "0 to 1.5 eV": 0.67}, "shares_at_the_fermi_level_percent": {"Sc 3d": 39, "Y 4d": 27, "Zn 3d": 1, "the rest": 33}, "states_at_the_fermi_level_per_eV_per_atom_of_its_element": {"Y 4d": 1.01, "Sc 3d": 1.48, "Zn 3d": 0.013}}, "structure": {"cell": {"a": 7.516}, "sites": [["Y", "4a", 0, 0, 0], ["Sc", "4c", 0.25, 0.25, 0.25], ["Zn", "16e", 0.6246, 0.6246, 0.6246]], "relaxed_in": "r²SCAN", "starting_structure": "a calculated one from the Alexandria database"}, "ground_state": {"method": "r²SCAN", "program": "our DFT code", "energy_above_hull_meV_per_atom": 62, "magnetic_order": "none"}, "notes_on_the_results": {"notes": ["Within 1.5 eV of the Fermi level the density of states, per eV and atom and averaged over about 0.1 eV, is highest (1.29) at +0.30 eV. It stays above half of that from +0.03 to +0.53 eV. Within 1.5 eV of the Fermi level it is lowest (0.073) at the upper end of that range.", "The remaining notes are on the crystal's structure and ground state.", "The crystal lies 62 meV per atom above another structure of this formula, one built by analogy with a form of YMgZn₄, in space group P6/mmm."]}, "run_times": {"this_property": ["Our DFT code, r²SCAN single point with density of states (6 atoms, 8×8×8 k-mesh, 15×15×15 k-mesh for the density of states): 36 s on 4 vCPUs (Intel Xeon)."]}}